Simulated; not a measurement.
{"formula": "Cs2KMnF6", "space_group": "Fm-3m", "property": "the elastic constants, and the bulk, shear and Young's moduli", "method": {"name": "small strains, starting from the crystal as relaxed in RPBE", "program": "our DFT code", "run_in": "RPBE", "as_run": ["Our DFT code strained the relaxed crystal, in RPBE."], "in_general": "The cell is strained slightly along each independent direction, its atoms are relaxed, and the elastic constants are read from the stresses, in the ground state's own method and magnetic order. The moduli are Hill's means for a dense polycrystal at 0 K. They say how a perfect crystal gives at first, and nothing of when it yields or breaks. Our DFT code, VASP or ABINIT gives the forces and stresses, and our own scripts fit the constants to them. Outside our DFT code they also relax the atoms, and they correct VASP's stress for its cutoff."}, "notes": ["Our DFT code strained the relaxed crystal, in RPBE."], "caution": "Some of these results are doubtful; see the notes after them.", "structure": {"cell": {"a": 9.474}, "sites": [["Cs", "8c", 0.25, 0.25, 0.25], ["K", "4a", 0, 0, 0], ["Mn", "4b", 0.5, 0.5, 0.5], ["F", "24e", 0.289, 0, 0]], "relaxed_in": "RPBE", "starting_structure": "a calculated one from the Materials Project"}, "values": {"bulk_modulus_in_GPa": null, "shear_modulus_in_GPa": null, "Young's_modulus_in_GPa": null}, "notes_on_the_results": {"notes": ["Stiffness: a strain of about 1% moves atoms by up to 0.15 Å, which gains up to 4 meV per atom, so the crystal is unstable or nearly so, and there are no reliable elastic constants.", "A linear fit to the stresses all the same gives, in GPa, C₁₁ = −10.1, C₁₂ = 39.9, C₄₄ = 11.1 (atoms relaxed under strains of about 1%, averaged over magnetic domains). By those the crystal would be mechanically unstable. These numbers may be far off, and don't count as results."]}, "run_times": {"this_calculation": ["Our DFT code, RPBE relaxation in a fixed cell for the elastic constants, 5 runs (10 atoms, 10×10×10 k-mesh, spin-polarised): from 21 s (2 steps) to 8.2 min (11 steps) on 16 vCPUs, summing to 17 min.", "Our DFT code, RPBE single point for the elastic constants (10 atoms, 10×10×10 k-mesh, spin-polarised): 15 s on 16 vCPUs (AMD EPYC).", "Together these used 4.5 vCPU-hours."]}}